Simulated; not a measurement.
{"formula": "Mg4Pt15In", "space_group": "P4/mmm", "property": "plasma frequency and Fermi velocity", "method": {"name": "r²SCAN", "program": "The DFT code and BoltzTraP2 26.3.1", "known_error": "In our tests on 28 metals, its plasma frequencies missed the measured ones by 13% in the median and were mostly too high, most of all in the magnets Fe and FeSn, at 1.7 and 2.6 times the measured."}, "notes": ["BoltzTraP2 interpolated the bands from 3125 irreducible k-points. The sums over the Fermi surface are at 300 K, without spin–orbit coupling. The plasma frequency is Drude's, unscreened. All electrons are taken to have one mean free path λ, which isn't calculated. Correlations that make electrons heavier are left out."], "values": {"plasma_frequency_eV": 5.05, "rms_fermi_velocity_1e5_m_per_s": 4.06, "resistivity_times_mean_free_path_1e-16_ohm_m2": 8.98, "lowest_plasma_frequency_eV": 4.11, "highest_plasma_frequency_eV": 5.46, "resistivity_times_mean_free_path_along_best_axis_1e-16_ohm_m2": 7.68, "resistivity_times_mean_free_path_along_worst_axis_1e-16_ohm_m2": 13.6}, "structure": {"cell": {"a": 3.944, "c": 19.751}, "sites": [["Mg", "2g", 0, 0, 0.2028], ["Mg", "2g", 0, 0, 0.4009], ["Pt", "1c", 0.5, 0.5, 0], ["Pt", "2e", 0, 0.5, 0.5], ["Pt", "2h", 0.5, 0.5, 0.2032], ["Pt", "2h", 0.5, 0.5, 0.4009], ["Pt", "4i", 0, 0.5, 0.1044], ["Pt", "4i", 0, 0.5, 0.302], ["In", "1a", 0, 0, 0]], "relaxed_in": "r²SCAN", "starting_structure": "a calculated one from the Alexandria database"}, "ground_state": {"method": "r²SCAN", "program": "dft", "energy_above_hull_meV_per_atom": 1, "magnetic_order": "none"}, "notes_on_the_results": {"notes": ["The plasma frequency is 5.46 eV in the ab plane and 4.11 along c, with a root mean square of 5.05. On their own k-mesh, these sums have 0.91 states per eV and atom at the Fermi level.", "The resistivity times λ is 7.68 × 10⁻¹⁶ Ω m² in the ab plane and 13.6 along c, with a harmonic mean of 8.98."]}, "run_times": {"this_property": ["r²SCAN single point with band energies, 18 runs (20 atoms, 144 k-points): from 16 s (bands at 44 k-points) to 2.1 min (bands at 320 k-points) on 16 vCPUs, summing to 16 min.", "BoltzTraP2, band interpolation and Boltzmann transport, 6 runs (20 atoms, 15 bands): from 5 s (84 irreducible k-points) to 93 s (3,125 irreducible k-points) on 4 vCPUs (AMD EPYC), summing to 2.3 min.", "Together these used 4.5 vCPU-hours."]}}